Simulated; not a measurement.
{"formula": "Ag2HgF8", "space_group": "P4/mcc", "property": "relaxed structure and formation energy", "method": {"name": "r²SCAN", "program": "dft", "known_error": "On oxides and halides in our tests, it missed measured formation enthalpies by 0.07 eV per atom and volumes by 1% on average. Its competing phases and elements may have used any of our builds. Put on one zero, their energies agreed within 0.13 meV per atom in nine of ten, but about one magnetic run in fifty ended in another state."}, "notes": ["A learned potential took the relaxation's first steps, and DFT finished it. No distortion of lower symmetry was looked for, except any that an order of spins or orbitals brings, so the crystal may be unstable against one.", "The values with spin–orbit coupling rest on a further run, with no atom moved. All the others leave it out.", "The hull is built from a list of measured and predicted phases of these elements, in the same method. Most of those were relaxed by a learned potential and then loosely by DFT, which in a few left the potential's cell as it was.", "In our tests the cohesive energies of 22 transition metals missed by 0.4 eV per atom on average, and a compound carries its elements' errors in proportion.", "The formation energy is relative to fcc Ag, solid Hg and F₂ molecules.", "Our list of phases has no other structure of this formula, so none was compared.", "In our tests on oxides and fluorides of Cu or Ag that is beyond divalent, the gap in r²SCAN was typically 45 to 65% narrower than HSE06's, which may itself be too wide.", "With spin–orbit coupling a gap in r²SCAN is usually too narrow, so it needn't be nearer the real one than the gap without."], "structure": {"cell": {"a": 5.588, "c": 10.576}, "sites": [["Ag", "4e", 0, 0.5, 0], ["Hg", "2a", 0, 0, 0.25], ["F", "16n", 0.1647, 0.3112, 0.1255]], "relaxed_in": "r²SCAN", "before_relaxation": {"source": "a guess, made by putting other elements into another crystal's structure, and relaxing or resizing it with learned potentials", "space_group": "P4/mcc", "cell": {"a": 5.67, "c": 10.295}, "sites": [["Ag", "4e", 0, 0.5, 0], ["Hg", "2a", 0, 0, 0.25], ["F", "16n", 0.1631, 0.3125, 0.1286]]}}, "values": {"formation_energy_eV_per_atom": -1.317, "energy_above_hull_meV_per_atom": 0, "cohesive_energy_eV_per_atom": 2.52, "band_gap_eV": 1.54, "gap_is_direct": true, "least_direct_gap_eV": 1.54, "density_g_per_cm3": 5.71, "volume_Å3_per_atom": 15.01, "magnetic_order": "none", "formation_energy_with_spin_orbit_eV_per_atom": -1.315, "band_gap_with_spin_orbit_eV": 1.41, "least_direct_gap_with_spin_orbit_eV": 1.41, "dimensions_of_bonding": 3, "is_polar": false, "nearest_neighbours_Å": {"Ag–F": 1.93, "Hg–F": 2.37}, "neighbours": {"Ag": "4 F at 1.93 Å [AgF₄ square, angles 87 to 93°]", "Hg": "8 F at 2.37 Å [HgF₈ square antiprism]", "F": "1 Ag at 1.93 Å and 1 Hg at 2.37 Å (Ag–F–Hg 127°)"}, "shortest_distances_of_other_pairs_Å": {"Ag–Hg": 3.85, "Ag–Ag": 3.95}, "lowest_mixture_of_other_formulas": [{"formula": "AgF3", "space_group": "R-3c", "share_of_atoms": 0.727, "formation_energy_eV_per_atom": -1.162, "structure_is_from": "our own calculations"}, {"formula": "HgF2", "space_group": "Fm-3m", "share_of_atoms": 0.273, "formation_energy_eV_per_atom": -1.614, "structure_is_from": "the Materials Project"}], "energy_above_that_mixture_meV_per_atom": -31}, "notes_on_the_results": {"notes": ["Through its 4 F, Ag shares corners with 4 Hg. Through its 8 F, Hg shares corners with 8 Ag.", "The relaxed crystal is itself among the listed phases, one built by analogy with a form of HgAu₂F₈.", "No moments survive from a start with parallel spins.", "The band gap is direct, at M."]}, "run_times": {"relaxation_and_ground_state": ["The learned potential PET-MAD, first guess at the structure, which DFT may not use (22 atoms): 18 s on 4 vCPUs (Intel Xeon).", "r²SCAN single point, 2 runs (22 atoms): 12 s (16 k-points) and 27 s (36 k-points, spin-polarised) on 4 vCPUs (Intel Xeon).", "r²SCAN relaxation (22 atoms, 36 k-points, 6 steps): 21 s on 4 vCPUs (Intel Xeon).", "r²SCAN relaxation (22 atoms, 128 k-points, 2 steps): 8 s on 16 vCPUs (Intel Xeon).", "r²SCAN single point with band energies (22 atoms, 36 k-points, bands at 43 k-points): 15 s on 16 vCPUs (Intel Xeon).", "r²SCAN single point with band energies (22 atoms, 36 k-points, bands at 3 k-points): 9 s on 4 vCPUs (Intel Xeon).", "r²SCAN+SOC single point with band energies, 2 runs (22 atoms, 16 k-points): 5 s (bands at 9 k-points) and 15 s (with a search for the band edges over many further k-points) on 16 vCPUs.", "Together these used 17 vCPU-minutes."]}}